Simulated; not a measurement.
{"formula": "LiIn", "space_group": "Fd-3m", "property": "sound speeds, the Debye temperature, and rough estimates of the thermal conductivity", "method": {"name": "Christoffel's equation for sound, starting from the crystal as relaxed in LDA", "program": "dft", "run_in": "LDA", "by_quantity": ["Debye temperature, longitudinal speed of sound, transverse speed of sound: LDA, from the elastic constants"], "in_general": "The elastic constants, from strained cells in the ground state's own method, give the speeds and the Debye temperature. Cahill's model gives the conductivity of a glass, and Slack's formula a rough one for the crystal, with no scattering calculated and the anharmonicity guessed from Poisson's ratio. In our test on 51 measured crystals, with r²SCAN's elastic constants, Slack's was typically off by a factor of 2.6, either way. The ground state's own program gives the stresses. Our own scripts fit the elastic constants to them, and apply the published formulas."}, "structure": {"origin_choice": 2, "cell": {"a": 6.669}, "sites": [["Li", "8a", 0.125, 0.125, 0.125], ["In", "8b", 0.375, 0.375, 0.375]], "relaxed_in": "LDA", "starting_structure": "a measured one from the Crystallography Open Database"}, "values": {"longitudinal_sound_speed_of_a_polycrystal_in_km/s": 3.5, "shear_sound_speed_of_a_polycrystal_in_km/s": 1.77, "Debye_mean_of_the_sound_speeds_in_km/s": 1.85, "highest_sound_speed_in_any_direction_in_km/s": 4.12, "lowest_sound_speed_in_any_direction_in_km/s": 0.96, "acoustic_impedance_of_a_polycrystal_in_MRayl": 19.1, "Debye_temperature_from_the_elastic_constants_in_K": 208, "least_lattice_thermal_conductivity_at_300_K_by_Cahill's_model_in_W/(m_K)": 0.54, "lattice_thermal_conductivity_at_300_K_by_Slack's_formula_in_W/(m_K)": null}, "notes_on_the_results": {"notes": ["Sound, from the elastic constants by the DFT code's LDA: in a polycrystal 3.50 km/s lengthwise and 1.77 in shear, from a bulk modulus of 43.8 GPa, a shear modulus of 17.2 GPa and a density of 5.45 g/cm³. Its acoustic impedance is 19.1 MRayl.", "The three waves' speeds in km/s are 3.04, 2.59 and 2.59 along a. Over all directions they range from 0.96 to 4.12.", "Debye temperature: 208 K, from a mean speed of 1.85 km/s, which is over the single crystal's directions and weights the slowest waves most.", "Cahill's model gives 0.54 W/(m K) at 300 K for the conductivity that its lattice would have as a glass, which is roughly the least that it could have.", "In LDA it is a metal, whose electrons carry and scatter heat, so Slack's estimate is left out."]}, "run_times": {"this_calculation": ["LDA relaxation in a fixed cell for the elastic constants, 2 runs (4 atoms, 16×16×16 k-mesh, 3 steps): 13 to 14 s each on 16 vCPUs (Intel Xeon)."]}}